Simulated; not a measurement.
{"formula": "BaPdGe3", "space_group": "Cmcm", "property": "relaxed structure and formation energy", "method": {"name": "r²SCAN", "program": "dft", "known_error": "On alloys and other crystals with few anions or none in our tests, it missed measured formation enthalpies by 0.05 eV per atom and volumes by 1.5% on average. Its competing phases and elements may have used any of our builds. Put on one zero, their energies agreed within 0.13 meV per atom in nine of ten, but about one magnetic run in fifty ended in another state."}, "notes": ["A learned potential took the relaxation's first steps, and DFT finished it. No distortion of lower symmetry was looked for, except any that an order of spins or orbitals brings, so the crystal may be unstable against one.", "The hull is built from a list of measured and predicted phases of these elements, in the same method. Most of those were relaxed by a learned potential and then loosely by DFT, which in a few left the potential's cell as it was.", "In our tests the cohesive energies of 22 transition metals missed by 0.4 eV per atom on average, and a compound carries its elements' errors in proportion.", "The states at the Fermi level are averaged over about 0.1 eV.", "A label such as Ge1 counts that element's sites, in the structure's order.", "The formation energy is relative to bcc Ba, fcc Pd (ferromagnetic in r²SCAN, unlike the real metal; the moments lower that metal by about 10 meV per Pd atom) and diamond Ge."], "structure": {"cell": {"a": 6.482, "b": 10.373, "c": 6.496}, "sites": [["Ba", "4c", 0, 0.2442, 0.25], ["Pd", "4c", 0, 0.6185, 0.25], ["Ge", "4c", 0, 0.8707, 0.25], ["Ge", "8e", 0.2633, 0, 0]], "relaxed_in": "r²SCAN", "before_relaxation": {"source": "a calculated one from the Alexandria database", "space_group": "Cmcm", "cell": {"a": 6.549, "b": 10.447, "c": 6.557}, "sites": [["Ba", "4c", 0, 0.2437, 0.25], ["Pd", "4c", 0, 0.6204, 0.25], ["Ge", "4c", 0, 0.8702, 0.25], ["Ge", "8e", 0.2643, 0, 0]]}}, "values": {"formation_energy_eV_per_atom": -0.561, "energy_above_hull_meV_per_atom": 24, "cohesive_energy_eV_per_atom": 4.12, "band_gap_eV": 0.0, "states_at_fermi_level_per_eV_per_atom": 0.31, "unenhanced_sommerfeld_coefficient_mJ_per_K2_per_mol_of_atoms": 0.73, "density_g_per_cm3": 7.02, "volume_Å3_per_atom": 21.84, "magnetic_order": "none", "dimensions_of_bonding": 3, "is_polar": false, "nearest_neighbours_Å": {"Pd–Ge": 2.55, "Ba–Ge": 3.46}, "neighbours": {"Ba": "12 Ge (6 at 3.46, 4 at 3.47 and 2 at 3.50 Å) and 4 Pd (2 at 3.49 and 2 at 3.55 Å) [1 more Ge at 3.87 Å]", "Pd": "5 Ge (4 at 2.55 and 1 at 2.62 Å) and 4 Ba (2 at 3.49 and 2 at 3.55 Å)", "Ge1": "1 Pd at 2.62 Å, 4 Ge at 2.71 Å and 4 Ba (2 at 3.46 and 2 at 3.50 Å) [1 more Ba at 3.87 Å]", "Ge2": "2 Pd at 2.55 Å, 2 Ge at 2.71 Å and 4 Ba (2 at 3.46 and 2 at 3.47 Å) [4 more Ge at 3.07 to 3.41 Å]"}, "lowest_mixture_of_other_formulas": [{"formula": "BaPd2Ge2", "space_group": "Cmcm", "share_of_atoms": 0.5, "formation_energy_eV_per_atom": -0.717, "structure_is_from": "Alexandria"}, {"formula": "BaGe2", "space_group": "Pnma", "share_of_atoms": 0.3, "formation_energy_eV_per_atom": -0.631, "structure_is_from": "the Materials Project"}, {"formula": "Ge", "share_of_atoms": 0.2}], "energy_above_that_mixture_meV_per_atom": -13}, "notes_on_the_results": {"notes": ["The crystal lies 24 meV per atom above another structure of this formula, one from the Materials Project in space group I4mm. That structure has a formation energy of −0.585 eV per atom and 21.8 Å³ per atom, and is listed with 5 atoms in its primitive cell. On its own mesh of k-points, that structure's gap is zero in r²SCAN. The Materials Project or the COD lists a sample in that space group.", "No lower state came from starting with parallel or opposed spins."]}, "run_times": {"relaxation_and_ground_state": ["The learned potential PET-MAD, first guess at the structure, which DFT may not use (10 atoms): 12 s on 4 vCPUs (AMD EPYC).", "r²SCAN single point, 8 runs (10 atoms): from 12 s (48 k-points, spin-polarised) to 29 s (384 k-points) on 4 vCPUs (AMD EPYC), summing to 2.4 min.", "r²SCAN single point, 4 runs (20 atoms, spin-polarised, light settings): from 12 s (72 k-points) to 19 s (96 k-points) on 16 vCPUs (AMD EPYC), summing to 62 s.", "r²SCAN relaxation, 2 runs (10 atoms): 11 s (180 k-points, 5 steps) and 14 s (384 k-points, 4 steps) on 16 vCPUs (AMD EPYC).", "r²SCAN single point with band energies (10 atoms, 192 k-points, bands at 179 k-points): 17 s on 16 vCPUs (AMD EPYC).", "Together these used 38 vCPU-minutes."]}}